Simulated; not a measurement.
{"material": "Mg₃La on 4H-SiC(0001)", "family": "contacts to silicon carbide", "design": {"semiconductor": "4H-SiC", "face": "(0001)", "contact": "Mg3La"}, "name": "Mg₃La on 4H-SiC(0001)", "semiconductor": "4H-SiC", "semiconductor_face": "(0001)", "contact": "Mg3La", "contact_structure": "relaxed from COD 1539226", "contact_space_group": "Fm-3m", "spin": "none, so any magnetic order is left out", "terminating_element": null, "segregated_element": null, "method": "Periodic cells of alternating semiconductor and contact, each with two interfaces and its own orientation of the contact, which takes the strain. The learned potential PET-MAD chose each cell's endings and arrangement. Our DFT code then relaxed all but the semiconductor's middle in r²SCAN (PAW, 480 eV). A barrier joins r²SCAN's Fermi level to the bulk's HSE06 band edges through the electrostatic potential in that middle, with spin–orbit coupling in the valence edge. It is the named face's, and the interface energy is the mean of that face's and the opposite one's. The interface energy is against the bulk semiconductor and the strained contact, whose strain energy is the learned potential's, at the chemical potentials given, which are in the middle of any range that is left free, and against the pure element for any added atoms. That with no reservoir has each cell at the potentials that favour it least, of those that the two crystals allow. A relaxation has settled once its forces are under 0.12 eV/Å and the next step promises under 0.03 eV, or once they are under 0.35 eV/Å and two steps have gained under 0.03 eV.", "check_against_measurements": {"summary": "This method failed its comparison with measurements on such contacts. Against 8 published barriers of cleanly laid or reacted contacts on bare 6H-SiC, it was 0.39 eV off (root mean square), and 0.18 eV too high on average. Seven more, on oxygen-covered 3C-SiC, were 0.71 eV too low. Over all 15, the difference between two contacts was 0.51 eV off, which is worse than the 0.41 eV of predicting none, and had the right sign in only 12 of 23 pairs that differ by 0.2 eV or more. Most compounds, and interface energies, are unchecked. The calculated gaps are 0.11 to 0.14 eV under the measured ones in Hara's thesis (Kyoto University). So these values are this method's, and aren't known to be a real contact's.", "properties": {}}, "notes": ["with one cell, the barrier is that of the arrangement found, and another search could give a different one", "on this polar face the barrier is rough, as the potential's slope in the semiconductor's middle is followed in a straight line to the face", "every interface is clean and at 0 K; the search lets the outer 3 to 4 Å of each crystal mix, which for a reactive metal can take up most or all of the contact, as that may be only 11 Å thick", "the search is short and can miss the lowest arrangement, and the barriers have no image lowering or band bending", "the k-mesh is shifted to leave out the zone's centre, so states at a band's very edge aren't sampled; a negative barrier means that the Fermi level lies in the band, and its size is rough", "VASP supplied the band edges' small steps from the k-mesh to the true extrema, and the spin–orbit shift", "the search could add or remove outer atoms, so the element that meets the contact needn't be the one that usually ends this face"], "electron_barrier_eV": 1.16, "hole_barrier_eV": 1.97, "hse06_band_gap_eV": 3.14, "interface_energy_J_per_m2": 1.08, "interface_energy_with_no_reservoir_J_per_m2": 1.12, "values_are": "means over the cells", "cells_without_a_result": 0, "barrier_standard_error_eV": 0.27, "barrier_standard_error_is": "from the 0.27 eV by which such a contact's cells usually scatter", "chemical_potentials_against_the_elements_eV": {"Si": -0.36, "C": -0.36, "Mg": -0.1, "La": -0.31}, "cells": [{"contact_face": "(111)", "contact_strains_percent": [0.4, 0.4], "area_angstrom2": 24.6, "formula": "C27La4Mg13Si27", "electron_barrier_eV": 1.16, "hole_barrier_eV": 1.97, "interface_energy_J_per_m2": 1.08, "rough_electron_barrier_at_the_opposite_face_eV": 1.05, "k_mesh": [6, 6, 1], "largest_force_eV_per_angstrom": 0.086, "relaxation_settled": true, "thickest_mixed_layer_angstrom": 0.0, "contact_atoms": 17, "contact_atoms_over_3.6_angstrom_from_the_semiconductors": 11, "structure_from_the_learned_potential": {"lattice_angstrom": [[0.0, 5.327, 0.0], [-4.614, -2.664, 0.0], [1.543, -0.878, 40.147]], "species": ["Mg", "Mg", "La", "Mg", "Mg", "C", "C", "C", "Si", "Si", "Si", "C", "C", "C", "Si", "Si", "Si", "C", "C", "C", "Si", "Si", "Si", "C", "C", "C", "Si", "Si", "Si", "C", "C", "C", "Si", "Si", "Si", "C", "C", "C", "Si", "Si", "Si", "C", "C", "C", "Si", "Si", "Si", "C", "C", "C", "Si", "Si", "Si", "C", "C", "C", "Si", "Si", "Si", "Mg", "Mg", "La", "Mg", "Mg", "Mg", "La", "Mg", "Mg", "Mg", "La", "Mg"], "cartesian_positions_angstrom": [[-4.611, 0.878, -15.336], [-1.539, 0.884, -14.583], [-3.079, 3.548, -12.972], [-4.615, 0.884, -11.972], [-1.54, 0.884, -11.798], [-3.082, 0.002, -10.426], [-1.534, 2.662, -10.426], [-0.006, 5.318, -10.426], [-3.087, 1.802, -9.757], [-1.561, 4.416, -9.756], [-4.587, -0.898, -9.757], [-1.542, 4.435, -7.878], [-3.077, 1.778, -7.878], [-4.611, -0.892, -7.878], [-1.539, 0.886, -7.244], [-4.614, 0.886, -7.242], [-3.076, 3.549, -7.23], [-1.538, 0.887, -5.354], [-3.076, -1.777, -5.346], [-4.613, 0.887, -5.352], [-4.615, -0.889, -4.722], [-1.537, 4.439, -4.722], [-3.075, 1.774, -4.722], [-4.614, -0.888, -2.836], [-1.538, 4.44, -2.836], [-3.076, 1.776, -2.836], [-3.076, 0.0, -2.205], [0.0, 0.0, -2.205], [-1.538, 2.664, -2.205], [-3.076, 0.0, -0.312], [0.0, 0.0, -0.312], [-1.538, 2.664, -0.312], [-4.614, -0.888, 0.312], [-1.538, 4.44, 0.312], [-3.076, 1.776, 0.312], [-4.614, -0.888, 2.199], [-1.538, 4.44, 2.199], [-3.076, 1.776, 2.199], [-1.538, 0.888, 2.83], [-3.076, -1.776, 2.83], [-4.614, 0.888, 2.83], [-1.537, 0.89, 4.73], [-3.075, -1.775, 4.73], [-4.614, 0.89, 4.73], [-4.611, -0.886, 5.348], [-1.539, 4.443, 5.349], [-3.076, 1.775, 5.348], [-3.075, 1.775, 7.247], [-4.609, -0.886, 7.246], [-1.539, 4.444, 7.247], [-1.536, 2.666, 7.851], [-4.612, 2.666, 7.865], [-3.075, 0.002, 7.881], [-1.539, 2.667, 9.754], [-4.614, 2.667, 9.772], [-3.077, 0.002, 9.805], [-3.058, 1.814, 10.424], [-0.041, 1.776, 10.425], [-1.514, 4.408, 10.426], [-3.071, -0.003, 12.374], [-4.609, 2.662, 12.601], [-1.537, 2.662, 13.519], [-3.068, -0.009, 15.198], [-4.603, 2.653, 15.985], [-1.528, 2.658, 16.995], [-3.071, -0.003, 18.338], [-4.606, 2.66, 19.228], [-1.532, 2.658, 20.373], [-3.07, 0.0, 21.527], [-4.611, 2.665, 22.418], [-1.531, 2.664, 23.739]]}, "structure_relaxed_in_r2scan": {"lattice_angstrom": [[0.0, 5.327, 0.0], [-4.614, -2.664, 0.0], [1.542, -0.884, 40.225]], "species": ["Mg", "Mg", "La", "Mg", "Mg", "C", "C", "C", "Si", "Si", "Si", "C", "C", "C", "Si", "Si", "Si", "C", "C", "C", "Si", "Si", "Si", "C", "C", "C", "Si", "Si", "Si", "C", "C", "C", "Si", "Si", "Si", "C", "C", "C", "Si", "Si", "Si", "C", "C", "C", "Si", "Si", "Si", "C", "C", "C", "Si", "Si", "Si", "C", "C", "C", "Si", "Si", "Si", "Mg", "Mg", "La", "Mg", "Mg", "Mg", "La", "Mg", "Mg", "Mg", "La", "Mg"], "cartesian_positions_angstrom": [[-4.609, 0.887, -15.388], [-1.538, 0.882, -14.594], [-3.072, 3.55, -12.996], [-4.61, 0.885, -11.997], [-1.535, 0.888, -11.813], [-3.079, 0.005, -10.423], [-1.532, 2.663, -10.423], [-0.003, 5.322, -10.423], [-3.084, 1.804, -9.763], [-1.558, 4.417, -9.762], [-4.584, -0.895, -9.762], [-1.54, 4.438, -7.874], [-3.076, 1.778, -7.874], [-4.612, -0.889, -7.874], [-1.538, 0.887, -7.245], [-4.614, 0.888, -7.244], [-3.076, 3.551, -7.236], [-1.538, 0.888, -5.35], [-3.076, -1.776, -5.346], [-4.614, 0.888, -5.35], [-4.614, -0.888, -4.723], [-1.538, 4.44, -4.723], [-3.076, 1.775, -4.723], [-4.614, -0.888, -2.836], [-1.538, 4.44, -2.836], [-3.076, 1.776, -2.836], [-3.076, 0.0, -2.205], [0.0, 0.0, -2.205], [-1.538, 2.664, -2.205], [-3.076, 0.0, -0.312], [0.0, 0.0, -0.312], [-1.538, 2.664, -0.312], [-4.614, -0.888, 0.312], [-1.538, 4.44, 0.312], [-3.076, 1.776, 0.312], [-4.614, -0.888, 2.199], [-1.538, 4.44, 2.199], [-3.076, 1.776, 2.199], [-1.538, 0.888, 2.83], [-3.076, -1.776, 2.83], [-4.614, 0.888, 2.83], [-1.537, 0.89, 4.724], [-3.075, -1.777, 4.724], [-4.616, 0.888, 4.724], [-4.61, -0.888, 5.347], [-1.54, 4.443, 5.347], [-3.078, 1.773, 5.347], [-3.078, 1.771, 7.238], [-4.608, -0.888, 7.238], [-1.541, 4.445, 7.238], [-1.538, 2.664, 7.839], [-4.613, 2.664, 7.868], [-3.076, 0.0, 7.889], [-1.538, 2.665, 9.71], [-4.614, 2.664, 9.768], [-3.076, 0.0, 9.816], [-3.045, 1.826, 10.42], [-0.06, 1.777, 10.419], [-1.509, 4.389, 10.418], [-3.076, -0.011, 12.36], [-4.606, 2.662, 12.626], [-1.536, 2.656, 13.565], [-3.076, -0.014, 15.198], [-4.609, 2.656, 16.033], [-1.522, 2.675, 17.039], [-3.064, 0.004, 18.356], [-4.608, 2.657, 19.3], [-1.528, 2.661, 20.411], [-3.067, 0.002, 21.538], [-4.609, 2.657, 22.485], [-1.536, 2.652, 23.782]]}}], "run_times": ["structure search with the learned potential PET-MAD (71 atoms): 435 s on 16 vCPUs (AMD EPYC).", "r²SCAN relaxation in our DFT code (71 atoms): 462 s on 16 vCPUs (Intel Xeon).", "r²SCAN single point in our DFT code (71 atoms): 219 s on 16 vCPUs (Intel Xeon)."]}